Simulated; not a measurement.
{"formula": "Ca3Sb2F", "space_group": "Pnma", "property": "orbital make-up of the electronic states", "method": {"name": "r²SCAN+rVV10, with Löwdin's projections of the states", "program": "our DFT code", "known_error": "In our tests on 61 crystals, our DFT code and VASP agreed within 0.05 eV on a centre and 1 point on a share nine times in ten, but another choice of orbitals often changes a share by 10 to 60% of itself, and typically moves a centre by 0.1 eV, or by 0.3 for an early metal's d and 0.7 for a metal's p."}, "notes": ["Our DFT code projects the states on free atoms' orbitals, made orthogonal by Löwdin's method, and our own script averages over energy, so counts and shares are approximate.", "A shell's centre is the mean energy of the middle 80% of its filled states, over all its element's atoms, and its marks are the means around their 10% and 90% points. Its count includes its share of the bonds, so a formally empty shell has one too.", "What a shell has below the lowest energy that is counted, as in the 2s bands of N, O and F, is left out, so its count can be short.", "Energies are from the Fermi level, and states are counted down to −12 eV, or −17 for Sb 5s. A shell may have gaps between its marks, so its centre is a mean and needn't be a level. Weight in a distant band can pull a mark far out, and the centre too.", "Densities of states are of both spins, and are converged to about 5%, except beside narrow peaks and in dips. Those at the Fermi level are averaged over about 0.1 eV, so beside a steep edge they take in its tail.", "The rest of the states lies in shells that aren't named, such as most elements' outer s, or in no orbital, as between the atoms. Most metals' empty p shells aren't projected on, so their neighbours' counts and shares take in part of that weight.", "The empty d shell of Ca is projected on for the shares, and not for the counts.", "The d shell of Ca is wide enough to take in part of the neighbours' states, so its weight at the Fermi level can be too high.", "These states are calculated without spin–orbit coupling, which would split Sb 5p."], "structure": {"cell": {"a": 9.167, "b": 3.945, "c": 17.605}, "sites": [["Ca", "4c", 0.0215, 0.25, 0.1039], ["Ca", "4c", 0.1217, 0.25, 0.5805], ["Ca", "4c", 0.3101, 0.25, 0.7721], ["Sb", "4c", 0.2481, 0.25, 0.9549], ["Sb", "4c", 0.4298, 0.25, 0.2194], ["F", "4c", 0.3591, 0.25, 0.6348]], "relaxed_in": "r²SCAN+rVV10", "starting_structure": "a calculated one from the Alexandria database"}, "values": {"filled_shells": {"Sb 5s": {"electrons_per_atom": 1.8, "centre_eV": -8.57, "lower_mark_eV": -9.0, "upper_mark_eV": -7.5}, "Sb 5p": {"electrons_per_atom": 4.7, "centre_eV": -1.59, "lower_mark_eV": -2.7, "upper_mark_eV": -0.7}, "F 2p": {"electrons_per_atom": 5.8, "centre_eV": -6.75, "lower_mark_eV": -6.9, "upper_mark_eV": -6.6}}, "states_at_the_fermi_level_per_eV_per_atom": 0.15, "mean_states_per_eV_per_atom_in_ranges_from_the_fermi_level": {"−1.5 to 0 eV": 0.6, "−0.3 to 0 eV": 0.15, "0 to 0.3 eV": 0.17, "0 to 1.5 eV": 0.11}, "shares_at_the_fermi_level_percent": {"Sb 5p": 71, "Ca 3d": 25, "Sb 5s": 1, "the rest": 3}, "states_at_the_fermi_level_per_eV_per_atom_of_its_element": {"Ca 3d": 0.074, "Sb 5s": 0.005, "Sb 5p": 0.32, "F 2p": 0.002}}, "ground_state": {"method": "r²SCAN+rVV10", "program": "our DFT code", "energy_above_hull_meV_per_atom": 41, "magnetic_order": "none"}, "notes_on_the_results": {"notes": ["Within 1.5 eV of the Fermi level the density of states, per eV and atom and averaged over about 0.1 eV, is highest (1.09) at −1.10 eV. It stays above half of that from −1.88 to −0.73 eV, which reaches beyond those 1.5 eV. Unaveraged, it is under 0.002, as in a gap or a very light band, from about +1.42 to +1.62 eV."]}, "run_times": {"this_property": ["Our DFT code, r²SCAN+rVV10 single point with density of states, 2 runs (24 atoms, 108 k-points, 476-point k-mesh for the density of states): 2.0 to 2.5 min each on 16 vCPUs (AMD EPYC).", "Of these, the runs added for the analysis of the shells (methods run: r²SCAN+rVV10) used 32 vCPU-minutes.", "Of these, the runs added for the analysis of the Fermi level (methods run: r²SCAN+rVV10) used 40 vCPU-minutes.", "A calculation may also rest on runs that weren't added for it."]}}